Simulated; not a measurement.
{"formula": "HfCu6Zn5", "space_group": "Cmmm", "property": "relaxed structure and formation energy", "method": {"name": "r²SCAN", "program": "dft", "known_error": "On alloys and other crystals with few anions or none in our tests, it missed measured formation enthalpies by 0.05 eV per atom and volumes by 1.5% on average. Its competing phases and elements may have used any of our builds. Put on one zero, their energies agreed within 0.13 meV per atom in nine of ten, but about one magnetic run in fifty ended in another state."}, "notes": ["DFT took every step of the relaxation. No distortion of lower symmetry was looked for, except any that an order of spins or orbitals brings, so the crystal may be unstable against one.", "The values with spin–orbit coupling rest on a further run, with no atom moved. All the others leave it out.", "The hull is built from a list of measured and predicted phases of these elements, in the same method. Most of those were relaxed by a learned potential and then loosely by DFT, which in a few left the potential's cell as it was.", "In our tests the cohesive energies of 22 transition metals missed by 0.4 eV per atom on average, and a compound carries its elements' errors in proportion.", "The states at the Fermi level are averaged over about 0.1 eV.", "A label such as Cu1 counts that element's sites, in the structure's order.", "The formation energy is relative to hcp Hf, fcc Cu and hcp Zn.", "Our list of phases has no other structure of this formula, so none was compared."], "caution": "Some of these results are doubtful; see the notes after them.", "values": {"formation_energy_eV_per_atom": -0.085, "energy_above_hull_meV_per_atom": 65, "cohesive_energy_eV_per_atom": 3.18, "band_gap_eV": 0.0, "states_at_fermi_level_per_eV_per_atom": 0.25, "unenhanced_sommerfeld_coefficient_mJ_per_K2_per_mol_of_atoms": 0.59, "density_g_per_cm3": 9.29, "volume_Å3_per_atom": 13.2, "magnetic_order": "none", "formation_energy_with_spin_orbit_eV_per_atom": -0.086, "band_gap_with_spin_orbit_eV": 0.0, "states_at_fermi_level_with_spin_orbit_per_eV_per_atom": 0.25, "dimensions_of_bonding": 3, "is_polar": false, "nearest_neighbours_Å": {"Cu–Zn": 2.46, "Hf–Cu": 2.63}, "neighbours": {"Hf": "8 Cu (4 at 2.63 and 4 at 2.69 Å) and 6 Zn (2 at 2.95 and 4 at 2.98 Å)", "Cu1": "6 Zn (2 at 2.46, 2 at 2.55 and 2 at 2.60 Å), 2 Hf at 2.63 Å and 1 Cu at 2.81 Å", "Cu2": "7 Zn at 2.51 to 2.63 Å, 1 Hf at 2.69 Å and 3 Cu (1 at 2.81 and 2 at 2.86 Å)", "Zn1": "8 Cu (4 at 2.55 and 4 at 2.61 Å), 4 Zn at 2.94 Å and 2 Hf at 2.95 Å", "Zn2": "8 Cu (2 at 2.55, 2 at 2.60 and 4 at 2.63 Å), 4 Zn (2 at 2.95 and 2 at 3.01 Å) and 2 Hf at 2.98 Å", "Zn3": "8 Cu (2 at 2.46, 2 at 2.51 and 4 at 2.55 Å) and 4 Zn (2 at 2.94 and 2 at 2.95 Å)"}, "lowest_mixture_of_other_formulas": [{"formula": "Cu5Zn8", "space_group": "I-43m", "share_of_atoms": 0.512, "formation_energy_eV_per_atom": -0.126, "structure_is_from": "the Materials Project"}, {"formula": "HfCu4Zn", "space_group": "F-43m", "share_of_atoms": 0.435, "formation_energy_eV_per_atom": -0.169, "structure_is_from": "OQMD"}, {"formula": "Hf6Cu7Zn16", "space_group": "Fm-3m", "share_of_atoms": 0.052, "formation_energy_eV_per_atom": -0.238, "structure_is_from": "the Materials Project"}], "energy_above_that_mixture_meV_per_atom": 65}, "structure": {"cell": {"a": 4.25, "b": 12.618, "c": 5.908}, "sites": [["Hf", "2a", 0, 0, 0], ["Cu", "4l", 0, 0.5, 0.2625], ["Cu", "8n", 0, 0.1742, 0.262], ["Zn", "2d", 0, 0, 0.5], ["Zn", "4i", 0, 0.3344, 0], ["Zn", "4j", 0, 0.3395, 0.5]], "relaxed_in": "r²SCAN", "before_relaxation": {"source": "a calculated one from the Alexandria database", "space_group": "P2/m", "cell": {"a": 4.297, "b": 6.01, "c": 6.707, "beta": 107.49}, "sites": [["Hf", "1a", 0, 0, 0], ["Cu", "2j", 0.5, 0.2641, 0], ["Cu", "4o", 0.1718, 0.2592, 0.3479], ["Zn", "1b", 0, 0.5, 0], ["Zn", "2m", 0.3398, 0, 0.6724], ["Zn", "2n", 0.3393, 0.5, 0.6766]]}}, "notes_on_the_results": {"notes": ["The crystal's relaxation began in space group P2/m with 12 atoms in the primitive cell, and ended within 0.03 Å of the higher symmetry of space group Cmmm.", "Started from a learned potential's guess instead, DFT relaxes the crystal into another form, which isn't clearly lower.", "No lower state came from starting with parallel or opposed spins."]}, "run_times": {"relaxation_and_ground_state": ["The learned potential PET-MAD, first guess at the structure, which DFT may not use (12 atoms): 12 s on 4 vCPUs (AMD EPYC).", "r²SCAN single point, 11 runs (12 atoms): from 17 s (216 k-points, light settings) to 55 s (216 k-points, spin-polarised, light settings) on 4 vCPUs (Intel Xeon), summing to 6.0 min.", "r²SCAN single point, 11 runs (spin-polarised, light settings): from 11 s (12 atoms, 192 k-points) to 53 s (24 atoms, 144 k-points) on 16 vCPUs (Intel Xeon), summing to 5.7 min.", "r²SCAN relaxation, 5 runs (12 atoms): from 11 s (216 k-points, 7 steps) to 35 s (540 k-points, 4 steps) on 16 vCPUs, summing to 2.0 min.", "r²SCAN single point with band energies (12 atoms, 300 k-points, bands at 394 k-points): 35 s on 16 vCPUs (Intel Xeon).", "r²SCAN single point with density of states (12 atoms, 126 k-points, 1,008-point k-mesh for the density of states): 20 s on 16 vCPUs (Intel Xeon).", "r²SCAN+SOC single point with density of states (12 atoms, 126 k-points, 1,008-point k-mesh for the density of states): 2.0 min on 16 vCPUs (Intel Xeon).", "Together these used 3.3 vCPU-hours."]}}